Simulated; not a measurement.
{"material": "NbPd3", "space_group": "I4/mmm (139)", "method": "Plane-wave PAW DFT in our DFT code, on a perfect, fully ordered crystal, which may really be disordered, or stable only at another pressure or temperature. The main method, r²SCAN, relaxed it at 0 K within its space group, and searched its primitive cell for a lower electronic or magnetic state. Its Fermi surface is in r²SCAN, PBEsol, LAK (the meta-GGA of Lebeda, Aschebrock and Kümmel), HSE06 and r²SCAN with spin–orbit coupling, all from that structure and any moments, with no further search. Spin–orbit coupling is left out unless it's named. The interpolated bands were cut into sheets at a row of energies, for a thermal mean at 295 K, and Chambers's formula was summed over the electrons' semiclassical orbits on them, without magnetic breakdown. Except in any section on phonons, the scattering isn't calculated. Every state is assumed to have either the same mean free path λ or the same relaxation time, whose size then cancels from the weak-field Hall coefficient.", "definitions": "The Hall tensor R is that of E = (R B) × J, and is negative for electrons. Its mean is a third of its trace. The Hall density is 1/|eR|, from that mean, and counts the carriers only for a single round pocket. ρλ is the resistivity times an equal path, and its mean is that of the mean conductivity. The Hall mobility is the size of the mean R over the mean resistivity, so in an anisotropic metal it mixes directions. It's left out where the anisotropy is extreme, or puts it above the mobility for every choice of axes. The ballistic conductance is per area of the named plane. x lies along a, y in the plane of a and b, and z at right angles to both.", "tests": "Our tests, as shares of a Hall tensor's largest component (or of 0.5e-10 m³/C, if that is more), for assumed scattering: in the main method, finer meshes and sheets moved about 4,000 metals' tensors at 0 K by a median 0.3%, about one in 100 by over 10%, and the worst by 56%. Our own sum over the triangles stands in for the orbits where the usual sheets failed, where ρλ differs over tenfold between directions, or where the tensors at 0 and 295 K lie very far apart. In PBEsol, VASP with BoltzTraP2 repeated 131 cells of up to 8 atoms within a median 2.5% for equal paths and 5% for equal times, though a tenth were over about 20% off, and the worst 73%. The finer settings moved the mean transverse magnetoresistance at 100 T nm by a median 0.3% of itself and up to 20%, where it's over 0.001%. HSE06's k-mesh is twice as coarse as the others', and neither it nor the phonons' meshes were tested.", "lab_check": "Our Hall coefficients missed their lab check, which was fixed beforehand for equal paths. In 15 nonmagnetic compounds at room temperature, two of them silicides and none an aluminide, the main method's differed from the measured ones by a median 59%, with one sign wrong, and 5 of 14 elements' signs were wrong too. For equal times the compounds' differed by 57%, with no sign wrong. With the phonons' own scattering they differed by 39%, with no sign wrong, in the 14 that gave a value. Most of the measurements are of films or were read off figures, and three doubtful ones were left out. Other studies of three of our worst misses, which we looked for only afterwards, differ from those used by up to tenfold and lie nearer to ours, so these figures may overstate our errors up to twofold.", "series": ["The Nb–Pd system: Hall coefficients", "Crystals in I4/mmm with 1 Nb and 1+2 X in the primitive cell: Hall coefficients"], "doubts": ["Some of these results are doubtful; see the notes after them."], "with_the_phonons'_scattering": {"method": "The linearised Boltzmann equation was solved at 295 K, at each functional's own 0 K lattice and without spin–orbit coupling, with harmonic phonons and their couplings from density-functional perturbation theory. It leaves out thermal expansion, anharmonicity, defects and all other scattering. The mean free path is ρλ over the resistivity, averaged over three axes.", "by_method": {"r²SCAN": {"Hall_coefficient_1e-10_m3_C": {"field along a": 4.42, "field along c": 4.66, "mean": 4.5}, "resistivity_uohm_cm": {"along a": 11.1, "along c": 19.9, "mean": 13.1}, "mean_free_path_nm": 10.2, "Hall_mobility_cm2_V_s": 34.0, "cell_lengths_A": [3.901, 3.901, 8.026]}, "PBEsol": {"Hall_coefficient_1e-10_m3_C": {"field along a": 3.49, "field along c": 4.28, "mean": 3.75}, "resistivity_uohm_cm": {"along a": 10.7, "along c": 18.0, "mean": 12.4}, "mean_free_path_nm": 10.6, "Hall_mobility_cm2_V_s": 30.0, "cell_lengths_A": [3.878, 3.878, 7.964]}, "RPBE": {"Hall_coefficient_1e-10_m3_C": {"field along a": 4.36, "field along c": 4.57, "mean": 4.43}, "resistivity_uohm_cm": {"along a": 12.3, "along c": 22.7, "mean": 14.6}, "mean_free_path_nm": 9.25, "Hall_mobility_cm2_V_s": 30.0, "cell_lengths_A": [3.958, 3.958, 8.135]}}, "the_resistivity's_lab_check": "This method missed its lab check. At room temperature the main method differed from the measured phonon-limited resistivities of 10 compounds by a factor of 1.6 on average (7 too low). Studies of one compound can differ by 70%. It differed from 16 less certain values, most of which include defects' resistance, by a factor of 1.9 on average (15 too low)."}, "Hall_coefficient_at_295_K_for_assumed_scattering_1e-10_m3_C": {"r²SCAN": {"equal_mean_free_paths": {"field along a": 0.579, "field along c": 0.03, "mean": 0.396}, "equal_relaxation_times": {"field along a": 2.66, "field along c": 4.32, "mean": 3.21}}, "PBEsol": {"equal_mean_free_paths": {"field along a": 0.492, "field along c": -0.082, "mean": 0.3}, "equal_relaxation_times": {"field along a": 2.29, "field along c": 4.28, "mean": 2.95}}, "LAK": {"equal_mean_free_paths": {"field along a": 0.726, "field along c": 0.187, "mean": 0.546}, "equal_relaxation_times": {"field along a": 2.98, "field along c": 4.33, "mean": 3.43}}, "HSE06": {"equal_mean_free_paths": {"field along a": 1.83, "field along c": 1.6, "mean": 1.75}, "equal_relaxation_times": {"field along a": 2.96, "field along c": 4.31, "mean": 3.41}}, "r²SCAN with spin–orbit coupling": {"equal_mean_free_paths": {"field along a": 0.572, "field along c": 0.095, "mean": 0.413}, "equal_relaxation_times": {"field along a": 2.6, "field along c": 4.36, "mean": 3.19}}}, "its_mean_for_equal_paths": {"sign": "All 5 methods with a value have it positive, though they share that assumption.", "range_across_methods_1e-10_m3_C": 1.45, "as_percent_of_their_mean_size": 210.0}, "from_that_mean": {"r²SCAN": {"sign": "as of holes", "Hall_density_1e22_per_cm3": 15.8, "Hall_density_per_atom": 2.41, "Hall_mobility_for_each_nm_of_path_cm2_V_s": 0.296}, "PBEsol": {"sign": "as of holes", "Hall_density_1e22_per_cm3": 20.8, "Hall_density_per_atom": 3.17, "Hall_mobility_for_each_nm_of_path_cm2_V_s": 0.225}, "LAK": {"sign": "as of holes", "Hall_density_1e22_per_cm3": 11.4, "Hall_density_per_atom": 1.75, "Hall_mobility_for_each_nm_of_path_cm2_V_s": 0.41}, "HSE06": {"sign": "as of holes", "Hall_density_1e22_per_cm3": 3.56, "Hall_density_per_atom": 0.544, "Hall_mobility_for_each_nm_of_path_cm2_V_s": 1.19}, "r²SCAN with spin–orbit coupling": {"sign": "as of holes", "Hall_density_1e22_per_cm3": 15.1, "Hall_density_per_atom": 2.31, "Hall_mobility_for_each_nm_of_path_cm2_V_s": 0.306}}, "by_band_in_r²SCAN_for_equal_paths": {"about": "The bands near the Fermi level, upwards in energy, but for those with next to no part. Two that a screw axis sticks together on a face of the zone count as one.", "bands": [{"percent_of_the_conductivity": 12.4, "part_of_the_mean_Hall_coefficient_1e-10_m3_C": 1.29}, {"percent_of_the_conductivity": 78.8, "part_of_the_mean_Hall_coefficient_1e-10_m3_C": 0.33}, {"percent_of_the_conductivity": 8.9, "part_of_the_mean_Hall_coefficient_1e-10_m3_C": -1.23}]}, "magnetoresistance": {"about": "The rise of the resistivity in a field, in % and to no finer than 0.001, for equal paths. It depends only on the field times the path. A mean is over fields and currents along x, y and z. These values have no lab check.", "transverse_mean": {"r²SCAN": {"100 T nm": 0.4, "1000 T nm": 23.0}, "PBEsol": {"100 T nm": 0.4, "1000 T nm": 22.0}, "LAK": {"100 T nm": 0.39, "1000 T nm": 23.0}, "HSE06": {"100 T nm": 0.31, "1000 T nm": 18.0}, "r²SCAN with spin–orbit coupling": {"100 T nm": 0.39, "1000 T nm": 22.0}}, "longitudinal_mean": {"r²SCAN": {"100 T nm": 0.19, "1000 T nm": 12.0}, "PBEsol": {"100 T nm": 0.19, "1000 T nm": 12.0}, "LAK": {"100 T nm": 0.19, "1000 T nm": 12.0}, "HSE06": {"100 T nm": 0.19, "1000 T nm": 12.0}, "r²SCAN with spin–orbit coupling": {"100 T nm": 0.19, "1000 T nm": 12.0}}, "in_r²SCAN_at_100_T_nm": {"field along x": {"current along x": 0.22, "current along y": 0.19, "current along z": 0.54}, "field along y": {"current along x": 0.19, "current along y": 0.22, "current along z": 0.54}, "field along z": {"current along x": 0.46, "current along y": 0.46, "current along z": 0.13}}}, "Fermi_surface": {"r²SCAN": {"rho_lambda_1e-16_ohm_m2": {"along a": 11.6, "along c": 19.6, "mean": 13.4}, "mean_speed_1e5_m_s": 5.59, "ballistic_conductance_1e15_S_m2": {"(001)": 0.452, "(100)": 0.591, "(110)": 0.634, "(101)": 0.564, "(111)": 0.614}}, "PBEsol": {"rho_lambda_1e-16_ohm_m2": {"along a": 11.7, "along c": 18.8, "mean": 13.4}, "mean_speed_1e5_m_s": 5.29, "ballistic_conductance_1e15_S_m2": {"(001)": 0.465, "(100)": 0.589, "(110)": 0.63, "(101)": 0.563, "(111)": 0.611}}, "LAK": {"rho_lambda_1e-16_ohm_m2": {"along a": 11.3, "along c": 20.6, "mean": 13.3}, "mean_speed_1e5_m_s": 5.64, "ballistic_conductance_1e15_S_m2": {"(001)": 0.44, "(100)": 0.599, "(110)": 0.644, "(101)": 0.57, "(111)": 0.623}}, "HSE06": {"rho_lambda_1e-16_ohm_m2": {"along a": 12.6, "along c": 22.1, "mean": 14.7}, "mean_speed_1e5_m_s": 6.88, "ballistic_conductance_1e15_S_m2": {"(001)": 0.403, "(100)": 0.537, "(110)": 0.583, "(101)": 0.513, "(111)": 0.565}}, "r²SCAN with spin–orbit coupling": {"rho_lambda_1e-16_ohm_m2": {"along a": 11.7, "along c": 19.6, "mean": 13.5}, "mean_speed_1e5_m_s": 5.57, "ballistic_conductance_1e15_S_m2": {"(001)": 0.451, "(100)": 0.587, "(110)": 0.629, "(101)": 0.56, "(111)": 0.61}}}, "at_0_K": {"Hall_coefficient_1e-10_m3_C": {"r²SCAN": {"equal_mean_free_paths": {"field along a": 0.483, "field along c": 0.092, "mean": 0.353}, "equal_relaxation_times": {"field along a": 2.64, "field along c": 4.37, "mean": 3.22}}}, "largest_change_of_a_component_with_finer_meshes_and_sheets_in_r²SCAN": {"equal_mean_free_paths": {"1e-10_m3_C": 0.001, "percent_of_the_largest_component": 0.2}, "equal_relaxation_times": {"1e-10_m3_C": 0.006, "percent_of_the_largest_component": 0.1}}}, "copper_calculated_likewise": {"Hall_coefficient_at_295_K_1e-10_m3_C": {"with_the_phonons'_scattering": {"r²SCAN": -0.399, "PBEsol": -0.389, "RPBE": -0.477}, "equal_mean_free_paths": {"r²SCAN": -0.357, "PBEsol": -0.358, "LAK": -0.35, "HSE06": -0.375}, "equal_relaxation_times": {"r²SCAN": -0.452, "PBEsol": -0.453, "LAK": -0.444, "HSE06": -0.472}}, "transverse_magnetoresistance_at_100_T_nm_percent": {"r²SCAN": 0.027, "PBEsol": 0.027, "LAK": 0.027, "HSE06": 0.028}}, "structure_in_r²SCAN": {"conventional_cell": {"lengths_A": [3.9014, 3.9014, 8.0256], "angles_deg": [90.0, 90.0, 90.0]}, "primitive_vectors_A": [[-1.9507, 1.9507, 4.0128], [1.9507, -1.9507, 4.0128], [1.9507, 1.9507, -4.0128]], "fractional_sites": [["Nb", 0.0, 0.0, 0.0], ["Pd", 0.5, 0.5, 0.0], ["Pd", 0.75, 0.25, 0.5], ["Pd", 0.25, 0.75, 0.5]]}, "notes_on_the_results": {"doubts": ["In r²SCAN its bands' parts of the mean Hall coefficient for equal paths nearly cancel, so unequal scattering could change even its sign."]}, "run_times": ["r²SCAN relaxation of the crystal, with a search for lower electronic states, in our DFT code (4 atoms): 391 s on 32 vCPUs (AMD EPYC 9755).", "r²SCAN Fermi sheets at 295 K, with their orbits in a magnetic field, in our DFT code (4 atoms): 113 s on 16 vCPUs (Intel Xeon).", "r²SCAN Fermi sheets at 0 K, with their orbits in a magnetic field, in our DFT code, 2 runs (4 atoms): 30 to 56 s each on 16 vCPUs (Intel Xeon).", "PBEsol Fermi sheets at 295 K, with their orbits in a magnetic field, in our DFT code (4 atoms): 33 s on 16 vCPUs (Intel Xeon).", "LAK Fermi sheets at 295 K, with their orbits in a magnetic field, in our DFT code (4 atoms): 64 s on 16 vCPUs (Intel Xeon).", "HSE06 Fermi sheets at 295 K, with their orbits in a magnetic field, in our DFT code (4 atoms): 103 s on 16 vCPUs (Intel Xeon).", "r²SCAN with spin–orbit coupling Fermi sheets at 295 K, with their orbits in a magnetic field, in our DFT code (4 atoms): 78 s on 16 vCPUs (Intel Xeon).", "r²SCAN phonons and their Hall coefficient, in our DFT code (4 atoms): 958 s on 32 vCPUs (AMD EPYC).", "PBEsol relaxation of the crystal, with a search for lower electronic states, in our DFT code (4 atoms): 197 s on 32 vCPUs (Intel Xeon).", "PBEsol phonons and their Hall coefficient, in our DFT code (4 atoms): 2,184 s on 32 vCPUs (Intel Xeon).", "RPBE relaxation of the crystal, with a search for lower electronic states, in our DFT code (4 atoms): 144 s on 32 vCPUs (Intel Xeon).", "RPBE phonons and their Hall coefficient, in our DFT code (4 atoms): 747 s on 32 vCPUs (AMD EPYC)."]}